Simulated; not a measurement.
{"formula": "Cu0.75Ag2.25AsS4", "space_group": "Pmn2_1", "property": "random alloy", "of": {"alloy": "(Cu1-xAgx)3AsS4", "x": 0.75}, "method": {"name": "r²SCAN on a special quasirandom cell of 96 atoms, at 0 K and without the entropy of mixing; the gap is HSE06's without spin–orbit coupling, self-consistent on one k-point, plus what a dense mesh adds in the end members, and with degenerate band edges averaged", "program": "The DFT code, and icet 4.0 for the arrangement", "known_error": "In our tests on 80 compounds of Cu or Ag, HSE06 missed the measured gap by 0.35 eV on average, and was usually too narrow; in 15 alloys, mostly of tetrahedral semiconductors, its bowing was 0.2 eV off on average."}, "notes": ["The distances are means over each shared site's 4 nearest atoms.", "Cu is spread evenly over 2 kinds of site, though real atoms may prefer one."], "structure": {"cell": {"a": 7.733, "b": 6.804, "c": 6.482}, "sites": [[{"Cu": 0.25, "Ag": 0.75}, "2a", 0, 0.1534, 0], [{"Cu": 0.25, "Ag": 0.75}, "4b", 0.2395, 0.3146, 0.5297], ["As", "2a", 0, 0.8196, 0.5134], ["S", "2a", 0, 0.1194, 0.3853], ["S", "2a", 0, 0.8169, 0.8531], ["S", "4b", 0.2333, 0.6611, 0.4041]], "relaxed_in": "r²SCAN", "starting_structure": "one between the relaxed Cu3AsS4 and Ag3AsS4, both begun in the structure of Cu3AsS4, which is a measured one from the Crystallography Open Database"}, "values": {"band_gap_eV": 1.34, "band_gap_with_spin_orbit_eV": null, "gap_type": "direct", "valence_top_at": "Γ", "conduction_bottom_at": "Γ", "bowing_at_this_x_eV": 0.4, "end_members_gaps_in_this_structure_eV": {"Cu3AsS4": 0.94, "Ag3AsS4": 1.57}, "mixing_energy_meV_per_atom": 12.2, "interaction_parameter_eV_per_shared_site": 0.174, "formation_energy_eV_per_atom": -0.172, "density_g_per_cm3": 4.81, "volume_Å3_per_atom": 21.32, "volume_above_vegards_law_percent": -0.4, "mean_nearest_neighbour_distances_Å": {"Cu–S": 2.32, "Ag–S": 2.55}}, "ground_state": {"method": "r²SCAN", "program": "dft", "energy_above_hull_meV_per_atom": 20}, "notes_on_the_results": {"notes": ["The gap with spin–orbit coupling has no value, since an end member's gap in r²SCAN is too narrow for the coupling's change to be told. Taken as it stands, the coupling's change of −0.01 eV would give 1.33 eV.", "Among measured and predicted phases the hull is of Ag3AsS4 (Pmn2_1), Cu9As4S12 (R3), AgS2 (Pa-3) and Ag7AsS6 (P2_13), and lies 8 meV per atom below the end members in this structure, from which the mixing energy is taken.", "The structure is the supercell's average, in Cu3AsS4's symmetry, and the atoms lie up to 0.37 Å from its sites. A learned potential took the relaxation's first steps, and DFT finished it.", "The formation energy is relative to fcc Ag, fcc Cu, black As (not its usual form) and orthorhombic S₈."]}, "run_times": {"this_property": ["The learned potential PET-MAD, first guess at the structure, which DFT may not use, 2 runs (16 atoms): 10 to 11 s each on 4 vCPUs.", "r²SCAN single point, 5 runs (16 atoms): from 17 s (48 k-points, light settings) to 48 s (192 k-points) on 4 vCPUs (AMD EPYC), summing to 2.6 min.", "r²SCAN relaxation (16 atoms, 72 k-points, 5 steps): 14 s on 16 vCPUs (AMD EPYC).", "r²SCAN single point with band energies (16 atoms, 96 k-points, bands at 95 k-points): 19 s on 16 vCPUs (AMD EPYC).", "r²SCAN single point with band energies (16 atoms, 96 k-points, bands at 4 k-points): 24 s on 4 vCPUs (AMD EPYC).", "r²SCAN single point, 7 runs (16 atoms): from 34 s (48 k-points) to 57 s (128 k-points) on 4 vCPUs (Intel Xeon), summing to 5.4 min.", "r²SCAN relaxation, 3 runs (7 steps): from 8 s (16 atoms, 48 k-points) to 3.7 min (96 atoms, 2×2×2 k-mesh) on 16 vCPUs, summing to 4.4 min.", "r²SCAN single point with band energies, 2 runs: 16 s (96 atoms, 1 k-point, bands at 3 k-points) and 39 s (16 atoms, 72 k-points, bands at 93 k-points) on 16 vCPUs.", "r²SCAN single point with band energies, 3 runs (16 atoms): from 13 s (6 k-points, bands at 5 k-points) to 25 s (72 k-points, bands at 4 k-points) on 4 vCPUs (Intel Xeon), summing to 57 s.", "The learned potential PET-MAD, relaxations of the shaken end members, with the choice of their supercell (96 atoms): 63 s on 4 vCPUs (Intel Xeon).", "HSE06 single point with band energies, 4 runs (16 atoms, bands at 5 k-points): from 47 s (54 k-points) to 60 s (6 k-points) on 16 vCPUs (Intel Xeon), summing to 3.5 min.", "icet and the learned potential PET-MAD, search for a special quasirandom structure, and its relaxation to start DFT from (96 atoms): 2.2 min on 4 vCPUs (Intel Xeon).", "r²SCAN+SOC single point with band energies (16 atoms, 6 k-points, bands at 5 k-points): 43 s on 4 vCPUs (Intel Xeon).", "r²SCAN+SOC single point with band energies (16 atoms, 6 k-points, bands at 5 k-points): 19 s on 16 vCPUs (Intel Xeon).", "HSE06 single point with unfolded bands (96 atoms, 1 k-point, bands at 3 k-points): 25 min on 32 vCPUs (Intel Xeon).", "Together these used 17 vCPU-hours.", "Its runs, timed or not, include those on its pure end members."]}}